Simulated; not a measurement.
{"formula": "Y3Mg2Pd3", "space_group": "P6_3/mcm", "property": "plasma frequency and Fermi velocity", "method": {"name": "r²SCAN", "program": "The DFT code and BoltzTraP2 26.3.1", "known_error": "In our tests on 28 metals, its plasma frequencies missed the measured ones by 13% in the median and were mostly too high, most of all in the magnets Fe and FeSn, at 1.7 and 2.6 times the measured."}, "notes": ["BoltzTraP2 interpolated the bands from 2300 irreducible k-points. The sums over the Fermi surface are at 300 K, without spin–orbit coupling. The plasma frequency is Drude's, unscreened. All electrons are taken to have one mean free path λ, which isn't calculated. Correlations that make electrons heavier are left out."], "values": {"plasma_frequency_eV": 2.7, "rms_fermi_velocity_1e5_m_per_s": 2.93, "resistivity_times_mean_free_path_1e-16_ohm_m2": 22.2, "lowest_plasma_frequency_eV": 2.7, "highest_plasma_frequency_eV": 2.71, "resistivity_times_mean_free_path_along_best_axis_1e-16_ohm_m2": 19.9, "resistivity_times_mean_free_path_along_worst_axis_1e-16_ohm_m2": 23.6}, "structure": {"cell": {"a": 8.33, "c": 5.802}, "sites": [["Y", "6g", 0.2656, 0, 0.25], ["Mg", "4d", "1/3", "2/3", 0], ["Pd", "6g", 0.6041, 0, 0.25]], "relaxed_in": "r²SCAN", "starting_structure": "a calculated one from the Alexandria database"}, "ground_state": {"method": "r²SCAN", "program": "dft", "energy_above_hull_meV_per_atom": 19, "magnetic_order": "none"}, "notes_on_the_results": {"notes": ["The plasma frequency is 2.70 eV in the ab plane and 2.71 along c, with a root mean square of 2.70. On their own k-mesh, these sums have 0.71 states per eV and atom at the Fermi level.", "The resistivity times λ is 23.6 × 10⁻¹⁶ Ω m² in the ab plane and 19.9 along c, with a harmonic mean of 22.2."]}, "run_times": {"this_property": ["r²SCAN single point with band energies, 14 runs (16 atoms, 175 k-points): from 12 s (bands at 35 k-points) to 50 s (bands at 767 k-points) on 16 vCPUs (AMD EPYC), summing to 7.4 min.", "BoltzTraP2, band interpolation and Boltzmann transport, 6 runs (16 atoms): from 4 s (10 bands, 360 irreducible k-points) to 80 s (10 bands, 2,300 irreducible k-points) on 4 vCPUs, summing to 2.0 min.", "Together these used 2.1 vCPU-hours."]}}